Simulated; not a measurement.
{"formula": "Hf2TeS6", "space_group": "C2/m", "property": "point defect", "of": {"defect": "Ni on Hf's site"}, "method": {"name": "HSE06 supercell at one k-point, with the atoms held where r²SCAN+rVV10 left them after a search in PBEsol, and corrected for its size", "program": "VASP 6.6.1, with our DFT code for the band gap and the permittivities, and pydefect 0.10.1 for the correction", "known_error": "Twelve levels of V to Ni in five semiconductors, none an oxide or halide, lay 0.2 eV too near the valence band on average and up to 0.75."}, "notes": ["Charges from +2 to −4 were calculated, in a supercell of 54 atoms whose images lie 11.0 Å apart. There, at one mean-value k-point, away from Γ, VASP relaxed 32 defect structures with PBEsol, and then, with r²SCAN+rVV10, the best at each charge that the defect held. A relaxation stops, often at its first step in the second functional, once it is predicted to gain under 4 meV more in the first or 8 meV in the second, and that gain is counted. One that runs out of steps may have up to 50 meV left. The size correction (after Kumagai and Oba) uses a static permittivity of 5 to 137 by axis.", "Where Ni has a partly filled d or f shell, its levels are less sure, since its structures and spins come from semilocal functionals, and a hybrid too can misplace such a shell.", "Only the nearest neighbours are listed, so longer bonds may be left out.", "The remaining notes are on the crystal's structure and ground state.", "The gap in r²SCAN+rVV10 is typically 20 to 30% too narrow, by our tests."], "structure": {"cell": {"a": 16.123, "b": 3.676, "c": 7.354, "beta": 102.36}, "sites": [["Hf", "4i", 0.3307, 0, 0.6625], ["Te", "2a", 0, 0, 0], ["S", "4i", 0.1673, 0, 0.0951], ["S", "4i", 0.1698, 0, 0.5785], ["S", "4i", 0.4932, 0, 0.7389]], "relaxed_in": "r²SCAN+rVV10", "starting_structure": "a calculated one from the Alexandria database"}, "values": {"host_band_gap_eV": 1.75, "stable_charges": [0, -1, -2], "transition_levels": [{"charges": "0/-1", "above_valence_band_eV": 0.29, "below_conduction_band_eV": 1.46}, {"charges": "-1/-2", "above_valence_band_eV": 0.54, "below_conduction_band_eV": 1.21}]}, "ground_state": {"method": "r²SCAN+rVV10", "program": "our DFT code", "energy_above_hull_meV_per_atom": 71, "magnetic_order": "none"}, "notes_on_the_results": {"notes": ["VASP then ran HSE06 on four of the defect's structures and on the perfect cell, with the atoms held. Those are the states that were stable in r²SCAN or might become so, with any other spin that lay lowest in PBEsol but that neither of the two could hold, and the hybrid hasn't tested any other charge. The valence-band top is the perfect cell's highest level, moved by r²SCAN's step from its k-point to the true top, and the gap of 1.8 eV is HSE06's by our DFT code. These values leave out spin–orbit coupling, which hardly changes the ground state's gap.", "As the Fermi level rises through the gap, the defect's charge goes from 0 to −1, then −2. (0/−1) lies 0.29 eV above the valence-band top and 1.46 eV below the conduction-band bottom. (−1/−2) lies 0.54 eV above the valence-band top and 1.21 eV below the conduction-band bottom. No positive state was found to be stable in the gap (though the crossing (+1/0) lies only 0.06 eV inside the valence band).", "Counting from the valence-band top, the study from r²SCAN+rVV10's energies, in the same gap, has (0/−1) at 0.52 eV; (−1/−2) at 0.77 eV.", "At a charge of −2, with two unpaired electrons and 83% of the atoms' spin on one Ni, it has 6 S at 2.42 to 2.53 Å, where Hf had 6 S at 2.55 Å. At a charge of −1, with one unpaired electron and 77% of the atoms' spin on one Ni, it has 6 S at 2.26 to 2.64 Å, where Hf had 6 S at 2.55 Å. At a charge of 0, it has 6 S at 2.27 to 2.35 Å, where Hf had 6 S at 2.55 Å."]}, "run_times": {"this_property": ["Our DFT code, r²SCAN single point, 2 runs (9 atoms): 9 s (36 k-points) and 13 s (200 k-points) on 4 vCPUs (AMD EPYC).", "Our DFT code, r²SCAN single point with band energies, 3 runs (9 atoms, 36 k-points): from 11 s (bands at 25 k-points) to 22 s (bands at 110 k-points) on 4 vCPUs (AMD EPYC), summing to 48 s.", "Our DFT code, HSE06 single point with band energies (9 atoms, 80 k-points, bands at 4 k-points): 97 s on 16 vCPUs (AMD EPYC).", "Our DFT code, r²SCAN single point with band energies (9 atoms, 96 k-points, bands at 4 k-points): 18 s on 4 vCPUs (Intel Xeon).", "Our DFT code, r²SCAN DFPT Γ-point phonons, permittivity and Born charges with their ground state (9 atoms, 80 k-points, further k-points of its own for the field's response): 38 s on 16 vCPUs (AMD EPYC).", "Our DFT code, r²SCAN DFPT Γ-point phonons with their ground state (9 atoms, 288 k-points): 74 s on 16 vCPUs (Intel Xeon).", "pydefect, finite-size charge corrections, 38 runs: 2 to 6 s each on 4 vCPUs, summing to 2.2 min.", "Its runs, timed or not, include those on the perfect crystal, and the semilocal search for the defect's structures."]}}